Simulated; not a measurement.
{"formula": "CsTmZnTe3", "space_group": "Cmcm", "property": "relaxed structure and ground state", "method": {"name": "vdW-DF-cx", "program": "VASP 6.6.1", "in_general": "The crystal is relaxed with density functional theory in VASP, a plane-wave PAW code, using vdW-DF-cx, a nonlocal van der Waals functional, with spin. DFT starts from a learned potential's guess (PET-MAD or PET-OMat) where that lies near the starting structure, and from the starting structure too where the guess goes far. A few collinear magnetic orders are tried wherever a moment survives, and the relaxation keeps the starting symmetry unless such an order lowers it. All this is at 0 K, for perfectly ordered crystals, without zero-point energy, spin–orbit coupling or a Hubbard U. VASP gives the energies, forces and stresses, and our own optimiser moves the atoms and the cell, with the stress corrected for the finite cutoff.", "caveats": ["Holding 4f in the core can leave false steps in formation energy against La and Lu, which keep it in the valence. We haven't measured them in vdW-DF-cx. A frozen 4f shell overstates the lanthanides' contraction. In our r²SCAN tests against measured cells, insulators' volumes were typically 2% too large with Pr or Nd and 1 to 2% too small with Dy to Tm, against 0.5% too large with Y, La or Lu.", "Spin–orbit coupling, which is left out, may narrow this gap. In our tests on 257 tellurides, pooled over methods from PBE and r²SCAN to hybrids and G₀W₀, it took 0.2 eV off the gap in the median, and up to 0.6.", "Our PAW files hold the 4f electrons of Tm in the core, as those of a trivalent ion, so its 4f moments and levels are left out unless a method treats that shell by name."]}, "notes": ["Tm is calculated as trivalent, with its 4f electrons held in the core, so their moment and levels are left out.", "Holding 4f in the core can leave false steps in formation energy against La and Lu, which keep it in the valence. We haven't measured them in vdW-DF-cx. A frozen 4f shell overstates the lanthanides' contraction. In our r²SCAN tests against measured cells, insulators' volumes were typically 2% too large with Pr or Nd and 1 to 2% too small with Dy to Tm, against 0.5% too large with Y, La or Lu."], "values": {"volume_Å3_per_atom": 34.32, "density_g_per_cm3": 6.05, "formation_energy_eV_per_atom": -1.086, "band_gap_eV": 1.29, "least_direct_gap_eV": 1.29, "magnetic_order_without_4f_moments": "none"}, "structure": {"cell": {"a": 4.328, "b": 16.645, "c": 11.436}, "sites": [["Cs", "4c", 0, 0.2532, 0.25], ["Tm", "4a", 0, 0, 0], ["Zn", "4c", 0, 0.5397, 0.25], ["Te", "4c", 0, 0.9398, 0.25], ["Te", "8f", 0, 0.3771, 0.5534]], "relaxed_in": "vdW-DF-cx", "starting_structure": "a measured one from the Crystallography Open Database", "before_relaxation": {"space_group": "Cmcm", "cell": {"a": 4.347, "b": 16.712, "c": 11.516}, "sites": [["Cs", "4c", 0, 0.2551, 0.25], ["Tm", "4a", 0, 0, 0], ["Zn", "4c", 0, 0.5396, 0.25], ["Te", "4c", 0, 0.9411, 0.25], ["Te", "8f", 0, 0.3784, 0.5545]]}}, "measured": ["Measured at 153 K: a = 4.347 Å, b = 16.712 Å and c = 11.516 Å (Yao et al., Inorganic Chemistry, 2004; COD 4312037). The relaxed volume is 1.5% smaller. In the measured cell, the relaxed fractional coordinates put every atom within 0.04 Å of its measured place."], "notes_on_the_results": {"notes": ["Relaxed CsTmZnTe₃: space group Cmcm, 12 atoms in the primitive cell, 34.32 Å³ per atom, 6.05 g/cm³", "Neighbours: Cs has 8 Te (2 at 3.79, 4 at 3.80 and 2 at 4.04 Å). Tm has 6 Te (2 at 3.03 and 4 at 3.04 Å) [TmTe₆ octahedron]. Zn has 4 Te (2 at 2.64 and 2 at 2.73 Å) [ZnTe₄ tetrahedron, angles 105 to 117°]. Te1 has 2 Zn at 2.73 Å (105° apart), 2 Tm at 3.03 Å and 2 Cs at 3.79 Å. Te2 has 1 Zn at 2.64 Å, 2 Tm at 3.04 Å and 3 Cs (2 at 3.80 and 1 at 4.04 Å). The shortest Tm–Zn distance is 3.65 Å.", "Formation energy: −1.086 eV per atom, from bcc Cs (space group Im-3m), hcp Tm (space group P6_3/mmc), hcp Zn (space group P6_3/mmc) and trigonal Te (space group P3_121).", "Magnetism: no moments survive from a start with parallel spins. Tm's 4f moment is left out, since its 4f electrons are held in the core.", "Band gap (vdW-DF-cx): 1.29 eV, direct, at Γ. Spin–orbit coupling, which is left out, may narrow this gap. In our tests on 257 tellurides, pooled over methods from PBE and r²SCAN to hybrids and G₀W₀, it took 0.2 eV off the gap in the median, and up to 0.6."]}, "run_times": {"this_calculation": ["VASP, vdW-DF-cx single point, 2 runs (12 atoms): 1.8 min (20 k-points, spin-polarised, light settings) and 1.9 min (81 k-points) on 16 vCPUs (AMD EPYC).", "The learned potential PET-OMat, finite-difference Hessian to precondition DFT's relaxation (12 atoms): 11 s on 4 vCPUs (AMD EPYC).", "VASP, vdW-DF-cx relaxation (12 atoms, 20 k-points, 4 steps): 4.8 min on 16 vCPUs (AMD EPYC).", "VASP, vdW-DF-cx single point with band energies (12 atoms, 24 k-points, bands at 57 k-points): 2.8 min on 16 vCPUs (AMD EPYC).", "Together these used 3.0 vCPU-hours."]}}